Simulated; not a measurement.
{"formula": "Sc2Mg2Ag2AuZn", "space_group": "P-4m2", "property": "relaxed structure and formation energy", "method": {"name": "r²SCAN", "program": "dft", "known_error": "On alloys and other crystals with few anions or none in our tests, it missed measured formation enthalpies by 0.05 eV per atom and volumes by 1.5% on average. Its competing phases and elements may have used any of our builds. Put on one zero, their energies agreed within 0.13 meV per atom in nine of ten, but about one magnetic run in fifty ended in another state."}, "notes": ["A learned potential took the relaxation's first steps, and DFT finished it. No distortion of lower symmetry was looked for, except any that an order of spins or orbitals brings, so the crystal may be unstable against one.", "The values with spin–orbit coupling rest on a further run, with no atom moved. All the others leave it out.", "The hull is built from a list of measured and predicted phases of these elements, in the same method. Most of those were relaxed by a learned potential and then loosely by DFT, which in a few left the potential's cell as it was.", "In our tests the cohesive energies of 22 transition metals missed by 0.4 eV per atom on average, and a compound carries its elements' errors in proportion.", "The states at the Fermi level are averaged over about 0.1 eV.", "A label such as Ag1 counts that element's sites, in the structure's order.", "The formation energy is relative to hcp Sc (ferromagnetic in r²SCAN, unlike the real metal; the moments lower that metal by about 40 meV per Sc atom), hcp Mg, fcc Ag, fcc Au and hcp Zn.", "Our list of phases has no other structure of this formula, so none was compared."], "structure": {"cell": {"a": 4.701, "c": 6.661}, "sites": [["Sc", "2g", 0, 0.5, 0.249], ["Mg", "2g", 0, 0.5, 0.7487], ["Ag", "1a", 0, 0, 0], ["Ag", "1c", 0.5, 0.5, 0.5], ["Au", "1b", 0.5, 0.5, 0], ["Zn", "1d", 0, 0, 0.5]], "relaxed_in": "r²SCAN", "before_relaxation": {"source": "a calculated one from the Open Quantum Materials Database", "space_group": "P-4m2", "cell": {"a": 4.731, "c": 6.735}, "sites": [["Sc", "2g", 0, 0.5, 0.249], ["Mg", "2g", 0, 0.5, 0.7494], ["Ag", "1a", 0, 0, 0], ["Ag", "1c", 0.5, 0.5, 0.5], ["Au", "1b", 0.5, 0.5, 0], ["Zn", "1d", 0, 0, 0.5]]}}, "values": {"formation_energy_eV_per_atom": -0.416, "energy_above_hull_meV_per_atom": 15, "cohesive_energy_eV_per_atom": 3.18, "band_gap_eV": 0.0, "states_at_fermi_level_per_eV_per_atom": 0.55, "unenhanced_sommerfeld_coefficient_mJ_per_K2_per_mol_of_atoms": 1.3, "density_g_per_cm3": 6.96, "volume_Å3_per_atom": 18.4, "magnetic_order": "none", "formation_energy_with_spin_orbit_eV_per_atom": -0.425, "band_gap_with_spin_orbit_eV": 0.0, "states_at_fermi_level_with_spin_orbit_per_eV_per_atom": 0.55, "dimensions_of_bonding": 3, "is_polar": false, "nearest_neighbours_Å": {"Mg–Ag": 2.88, "Mg–Zn": 2.88, "Sc–Ag": 2.88, "Sc–Au": 2.88}, "neighbours": {"Sc": "4 Ag at 2.88 Å, 2 Au at 2.88 Å, 2 Zn at 2.88 Å and 6 Mg (4 at 3.32 and 2 at 3.33 Å)", "Mg": "4 Ag (2 at 2.88 and 2 at 2.89 Å), 2 Zn at 2.88 Å, 2 Au at 2.89 Å and 6 Sc (4 at 3.32 and 2 at 3.33 Å)", "Ag1": "4 Sc at 2.88 Å, 4 Mg at 2.89 Å, 4 Au at 3.32 Å and 2 Zn at 3.33 Å", "Ag2": "4 Mg at 2.88 Å, 4 Sc at 2.88 Å, 4 Zn at 3.32 Å and 2 Au at 3.33 Å", "Au": "4 Sc at 2.88 Å, 4 Mg at 2.89 Å and 6 Ag (4 at 3.32 and 2 at 3.33 Å)", "Zn": "4 Mg at 2.88 Å, 4 Sc at 2.88 Å and 6 Ag (4 at 3.32 and 2 at 3.33 Å)"}, "lowest_mixture_of_other_formulas": [{"formula": "MgAg", "space_group": "Pm-3m", "share_of_atoms": 0.5, "formation_energy_eV_per_atom": -0.211, "structure_is_from": "the Materials Project"}, {"formula": "Sc2AuZn", "space_group": "P4/mmm", "share_of_atoms": 0.5, "formation_energy_eV_per_atom": -0.651, "structure_is_from": "OQMD"}], "energy_above_that_mixture_meV_per_atom": 15}, "notes_on_the_results": {"notes": ["No lower state came from starting with parallel or opposed spins."]}, "run_times": {"relaxation_and_ground_state": ["The learned potential PET-MAD, first guess at the structure, which DFT may not use (8 atoms): 10 s on 4 vCPUs (AMD EPYC).", "r²SCAN single point, 10 runs: from 9 s (8 atoms, 256 k-points, light settings) to 41 s (16 atoms, 128 k-points, spin-polarised, light settings) on 4 vCPUs (AMD EPYC), summing to 3.3 min.", "r²SCAN single point, 2 runs (16 atoms, spin-polarised, light settings): 17 s (108 k-points) and 21 s (128 k-points) on 16 vCPUs (AMD EPYC).", "r²SCAN relaxation (8 atoms, 256 k-points, 5 steps): 22 s on 4 vCPUs (AMD EPYC).", "r²SCAN single point with band energies (8 atoms, 294 k-points, bands at 157 k-points): 26 s on 4 vCPUs (AMD EPYC).", "r²SCAN single point with density of states (8 atoms, 108 k-points, 864-point k-mesh for the density of states): 19 s on 4 vCPUs (AMD EPYC).", "r²SCAN+SOC single point with density of states (8 atoms, 108 k-points, 864-point k-mesh for the density of states): 25 s on 16 vCPUs (AMD EPYC).", "Together these used 35 vCPU-minutes."]}}